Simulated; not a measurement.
{"formula": "ScMgZrZn", "space_group": "F-43m", "property": "optical response and colour of a metal", "method": {"name": "r²SCAN", "program": "dft", "known_error": "In our tests on 21 metals, its reflectance near 633 nm missed the measured one by 4 percentage points in the median, but by 19 to 28 in copper, TiN and AuAl₂, and in an earlier test by 38 in VN."}, "notes": ["The spectrum is that of independent particles, without local fields or spin–orbit coupling. The free electrons' damping isn't calculated, but taken as 0.1 eV. The transitions between bands are smeared by 0.1 eV, and their lifetimes, which would smooth peaks and dips, are left out.", "A reflectance is a flat surface's at normal incidence, and the colour is that of its mirror reflection in daylight. They and ε are means over polarisations. The film is free-standing and has that mean ε, and the sunlight is AM1.5G. The sphere is far smaller than the wavelength, and a value for a range is a mean over photon energy. The dip is the lowest clear local minimum from 390 to 750 nm, and its place is only rough.", "These are the figures of the magnetic order that is given, and can change much with that order. The plasma energy and colour can be far off if the moments are false. Its magnetic order, with its orbitals, has less symmetry than the structure, and so adds to any difference between polarisations. Domains, or warmth, would average that part out.", "The lowest plasmon is taken as the first energy at which ε₁ rises through zero with an ε₂ under 2, or under 5 if that zero is sharp. The strongest peak of energy loss can lie far higher. Over 8 eV ε₁ often grazes zero, so the plasmon can be many eV wide, and another zero could have counted. Its energy hasn't been tested against measurement."], "caution": "The crystal's structure or ground state is in some doubt; see the notes after the results.", "values": {"unscreened_plasma_energy_of_free_electrons_eV": 2.5, "lowest_plasmon_eV": 13.69, "interband_onset_eV": null, "reflectance_percent": {"450 nm": 54, "550 nm": 48, "633 nm": 52, "650 nm": 53}, "permittivity_at_633_nm": {"ε1": -0.98, "ε2": 16}, "dip_in_reflectance": {"wavelength_nm": 560, "reflectance_percent": 48}, "interband_ε2": {"0.5 eV": 58, "0.75 eV": 44, "1 eV": 32, "1.25 eV": 29, "1.5 eV": 24, "2 eV": 16, "3 eV": 12, "5 eV": 5.0}, "plasmonic_quality_−ε1/ε2_at_633_nm": 0.06, "colour_CIELAB": {"L*": 76, "a*": 3, "b*": -4, "C*": 6}, "sunlight_absorbed_by_an_opaque_piece_percent": 44, "daylight_through_a_10_nm_film_percent": 28, "width_of_hyperbolic_range_eV": null, "absorption_of_a_small_sphere_in_water_um2_per_um3": {"400 to 700 nm": 17, "700 to 1350 nm": 5.5}, "mean_interband_ε2_from_800_to_2500_nm": 36}, "structure": {"cell": {"a": 6.848}, "sites": [["Sc", "4a", 0, 0, 0], ["Mg", "4c", 0.25, 0.25, 0.25], ["Zr", "4b", 0.5, 0.5, 0.5], ["Zn", "4d", 0.75, 0.75, 0.75]], "relaxed_in": "r²SCAN", "starting_structure": "a calculated one from the Alexandria database"}, "ground_state": {"method": "r²SCAN", "program": "dft", "energy_above_hull_meV_per_atom": 103, "magnetic_order": "antiferromagnetic"}, "notes_on_the_results": {"notes": ["The mean ε₁ first rises through zero at 0.36 eV, but with an ε₂ of 76 that is too damped to count as a plasmon. The lowest zero that is sharp, or has little loss, is the plasmon at 13.69 eV.", "Up to 8 eV, the mean ε₂ of the transitions between bands has local peaks of 8.3 at 5.7 eV and 10 at 6.8 eV. It is already over 1 at 0.3 eV, the lowest energy that is looked at, so no onset is given. A clear window, in which it stays under 1 just above the plasmon, is looked for only where the plasmon lies under 5 eV.", "At 633 nm, depending on the polarisation, the reflectance runs from 51 to 53%, a contrast of 3 points by the unrounded values.", "Between 0.5 and 5 eV, a small sphere of it in water absorbs with its most prominent peak at 4.09 eV, where its cross-section for each volume is 83 μm² per μm³ and ε is −2.2 + 4.9i. The sphere's plasmon needs ε₁ near −3.5 and a small ε₂.", "From 0.56 eV to 1.09 eV, ε₁ is negative for one polarisation and positive for another, and that is the widest of several such stretches. But to count as hyperbolic it has to be larger in size than ε₂ in both, and no such range is 0.05 eV wide. Within that stretch it comes nearest at 0.80 eV, where ε is −3.3 + 43i along a and 4.6 + 39i along c.", "The order of its spins splits polarisations that the structure makes alike, so its contrast between polarisations and any hyperbolic range may owe something to that order, and aren't given as values.", "The remaining notes are on the crystal's structure and ground state.", "Only some starts reach its moments, and DFT often gives such a metal moments that the real one lacks, so this one's may not be real."]}, "run_times": {"this_property": ["r²SCAN single point with independent-particle optics (8 atoms, 1,372 k-points, 113 bands, k·p interpolation between the k-points, spin-polarised): 2.4 min on 16 vCPUs (Intel Xeon)."]}}